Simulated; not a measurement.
{"formula": "AgGaSnTe4", "space_group": "I-4", "property": "Mössbauer parameters", "of": {"nucleus": "119Sn"}, "method": {"name": "r²SCAN+rVV10", "program": "dft", "known_error": "In our tests its isomer shifts missed 27 measured ones by 0.12 mm/s on average, and its splittings were typically a quarter off, and too large for tin(II)."}, "notes": ["The parameters are for atoms at rest. Velocities are for the γ ray of 23.87 keV. The splitting has the sign of eQVzz, for the excited level's tabulated quadrupole moment Q of −132 mb (Stone, IAEA, INDC(NDS)-0833, 2021).", "The isomer shift is against CaSnO₃ or SnO₂, from the density at the nucleus by a straight line that is fitted to the measured shifts of 27 sites. How well it ranks similar crystals hasn't been tested.", "Spin–orbit coupling is left out, which can move the gradients at and beside Sn and Te. In our tests it moved some heavy elements' by next to nothing, and Bi's in Bi₂Se₃ by over half.", "The remaining notes are on the crystal's structure and ground state.", "r²SCAN+rVV10 puts Cu's and Ag's filled d levels too high, so such a compound's gap is typically 0.6 to 1.1 eV too narrow, and can close.", "With spin–orbit coupling a gap in r²SCAN+rVV10 is usually too narrow, so it needn't be nearer the real one than the gap without."], "values": {"sites": {"Sn": {"isomer_shift_mm_per_s": 1.92, "quadrupole_splitting_mm_per_s": 0.09, "Vzz_1e21_V_per_m2": -1.13, "asymmetry": 0, "Vzz_axis": "along c"}}}, "structure": {"cell": {"a": 6.221, "c": 11.883}, "sites": [["Ag", "2a", 0, 0, 0], ["Ga", "2c", 0, 0.5, 0.25], ["Sn", "2b", 0, 0, 0.5], ["Te", "8g", 0.2374, 0.2626, 0.6422]], "relaxed_in": "r²SCAN+rVV10", "starting_structure": "a guess, made by putting other elements into another crystal's structure, and relaxing or resizing it with learned potentials"}, "ground_state": {"method": "r²SCAN+rVV10", "program": "dft", "energy_above_hull_meV_per_atom": 11, "magnetic_order": "none"}, "notes_on_the_results": {"notes": ["By Löwdin's projections, Sn's valence shell holds 1.40 s and 2.27 p electrons, of which the p orbital along the axis of Vzz holds 0.76 electrons, and the two across it 0.75 each on average. These counts move charge from anions to cations, so they compare only between sites with like neighbours, and to about 0.03 electron. In our tests an imbalance of under 0.2 electron followed the gradient poorly. In a few test crystals an s electron was worth about +3.6 mm/s of shift, and a p electron −0.4."]}, "run_times": {"this_property": ["r²SCAN+rVV10 single point with electric field gradients (7 atoms, 200 k-points): 37 s on 4 vCPUs (AMD EPYC).", "r²SCAN+rVV10 single point (7 atoms, 200 k-points): 40 s on 4 vCPUs (AMD EPYC).", "Together these used 5.1 vCPU-minutes."]}}